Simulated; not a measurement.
{"formula": "Sc5RuAl2", "space_group": "Pbam", "property": "Bader charges", "method": {"name": "r²SCAN, with Bader's analysis of the density", "program": "our DFT code", "known_error": "In our tests on over 100 crystals, our DFT code's and VASP's mean charges of an element differed by 0.01 e in the median, and by about 0.3 e at most, in perchlorates, where our DFT code's match a calculation with all the electrons."}, "notes": ["Sites are numbered by element in the order of the structure's list, and are given only where an element's atoms differ by 0.05 e or more.", "A Bader charge is not an oxidation state: in a salt it's usually smaller, and in an alloy it also counts how the atoms share the space.", "Our own script averages the atoms' charges, and gives any maximum of the density on a bond between two like atoms of a non-metal or metalloid to those atoms.", "Electrons between the atoms, as in an electride, count as an atom's unless the density has a maximum there."], "values": {"mean_charges_e": {"Sc": 1.31, "Ru": -2.86, "Al": -1.84}, "charges_of_unlike_sites_e": {"Sc1": 1.37, "Sc2": 1.24, "Sc3": 1.34}, "mean_basin_volumes_Å3": {"Sc": 13.0, "Ru": 34.2, "Al": 30.7}}, "structure": {"cell": {"a": 6.031, "b": 11.475, "c": 4.639}, "sites": [["Sc", "2a", 0, 0, 0], ["Sc", "4g", 0.1168, 0.2789, 0], ["Sc", "4h", 0.1642, 0.6045, 0.5], ["Ru", "2c", 0, 0.5, 0], ["Al", "4h", 0.1443, 0.8599, 0.5]], "relaxed_in": "r²SCAN", "starting_structure": "a calculated one from the Alexandria database"}, "ground_state": {"method": "r²SCAN", "program": "our DFT code", "energy_above_hull_meV_per_atom": 37, "magnetic_order": "none"}, "run_times": {"this_property": ["Our DFT code, r²SCAN single point with Bader charges (16 atoms, 288 k-points): 17 s on 16 vCPUs (AMD EPYC)."]}}